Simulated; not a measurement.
{"formula": "FeRhPtZn", "space_group": "F-43m", "property": "optical response and colour of a metal", "method": {"name": "r²SCAN", "program": "our DFT code", "known_error": "In our tests on 21 metals, its reflectance near 633 nm missed the measured one by 4 percentage points in the median, but by 19 to 28 in copper, TiN and AuAl₂, and in an earlier test by 38 in VN."}, "notes": ["The spectrum is that of independent particles, without local fields or spin–orbit coupling. The free electrons' damping isn't calculated, but taken as 0.1 eV. The transitions between bands are smeared by 0.1 eV, and their lifetimes, which would smooth peaks and dips, are left out.", "A reflectance is a flat surface's at normal incidence, and the colour is that of its mirror reflection in daylight. They and ε are means over polarisations. The film is free-standing and has that mean ε, and the sunlight is AM1.5G. The sphere is far smaller than the wavelength, and a value for a range is a mean over photon energy.", "These are the figures of the magnetic order that is given, and can change much with that order. The plasma energy and colour can be far off if the moments are false.", "The lowest plasmon is taken as the first energy at which ε₁ rises through zero with an ε₂ under 2, or under 5 if that zero is sharp.", "The remaining notes are on the crystal's structure and ground state.", "r²SCAN puts the magnetic metals Cr, Fe and Co too low in energy beside many of their compounds, so one that has been made can seem unstable, most of all where that element is among its competing phases.", "r²SCAN can give a metal moments that are too large, or that the real one lacks, and can choose the wrong order."], "caution": "The crystal's structure or ground state is in some doubt; see the notes after the results.", "structure": {"cell": {"a": 6.028}, "sites": [["Fe", "4a", 0, 0, 0], ["Rh", "4c", 0.25, 0.25, 0.25], ["Pt", "4d", 0.75, 0.75, 0.75], ["Zn", "4b", 0.5, 0.5, 0.5]], "relaxed_in": "r²SCAN", "starting_structure": "a calculated one from the Alexandria database"}, "values": {"unscreened_plasma_energy_of_free_electrons_eV": 4.84, "lowest_plasmon_eV": null, "interband_onset_eV": null, "reflectance_percent": {"450 nm": 59, "550 nm": 55, "633 nm": 53, "650 nm": 54}, "permittivity_at_633_nm": {"ε1": 5.4, "ε2": 24}, "interband_ε2": {"0.5 eV": 25, "0.75 eV": 18, "1 eV": 16, "1.25 eV": 21, "1.5 eV": 26, "2 eV": 23, "3 eV": 19, "5 eV": 7.5}, "colour_CIELAB": {"L*": 79, "a*": 0, "b*": -4, "C*": 4}, "sunlight_absorbed_by_an_opaque_piece_percent": 43, "daylight_through_a_10_nm_film_percent": 17, "absorption_of_a_small_sphere_in_water_um2_per_um3": {"400 to 700 nm": 10, "700 to 1350 nm": 4.9}, "mean_interband_ε2_from_800_to_2500_nm": 20}, "ground_state": {"method": "r²SCAN", "program": "our DFT code", "energy_above_hull_meV_per_atom": 17, "magnetic_order": "ferromagnetic"}, "repeats": [{"of": "a metal's optical spectrum", "report": ["Where the record gives no value, any figure that this repeat has for it isn't a value either.", "Optical spectrum by independent particles, in VASP with r²SCAN, on the structure that r²SCAN relaxed in our DFT code, without local fields or spin–orbit coupling. It takes from our DFT code what the highest bands add to ε₁. The free electrons' damping isn't calculated, but taken as 0.1 eV. VASP smears the transitions by 0.17 eV, against 0.1 in our DFT code, so more of the lowest ones' absorption can show at 0.5 eV.", "The free electrons' plasma energy is 4.77 eV. The mean ε₁ first rises through zero at 0.94 eV, but with an ε₂ of 22 that is too damped to count as a plasmon. The mean ε has no plasmon up to 24 eV.", "The transitions between bands give a mean ε₂ of 29 at 0.5 eV, 20 at 1 eV, 23 at 2 eV, 20 at 3 eV and 7.6 at 5 eV. Up to 8 eV, it has a peak of 26 at 2.5 eV. It is already over 1 at 0.3 eV, the lowest energy that is looked at, so no onset is given.", "At 633 nm (1.96 eV) the mean ε is 5.8 + 24i, which carries no surface plasmon at this wavelength, so that the quality −ε₁/ε₂ counts as 0, and a flat surface reflects 53%, as a mean over polarisations.", "It reflects 59% at 450 nm, 54% at 550 nm and 54% at 650 nm. In daylight that is a lightness L* of 79, with a* = 0 (red is positive and green negative) and b* = −4 (yellow is positive and blue negative), for a chroma of 4.", "An opaque piece absorbs 43% of sunlight (AM1.5G), and a free film 10 nm thick would pass 17% of daylight.", "A sphere of it in water, far smaller than the wavelength, has a cross-section for absorption, in μm² for each μm³, of 10 from 400 to 700 nm and 4.9 from 700 to 1350 nm, as means over photon energy. It has no strong, clear peak between 0.5 and 5 eV, but rises to 63 by 5 eV. The sphere's plasmon needs ε₁ near −3.5 and a small ε₂.", "From 800 to 2500 nm the transitions between bands give a mean ε₂ of 22. Within that range their ε₂ is 29 at 0.5 eV, 18 at 0.75 eV, 20 at 1 eV, 23 at 1.25 eV and 25 at 1.5 eV.", "These values are from the mean of the spectra on several k-meshes, whose plasma energies are 4.8, 4.8 and 4.8 eV."]}], "notes_on_the_results": {"notes": ["The mean ε₁ first rises through zero at 0.98 eV, but with an ε₂ of 19 that is too damped to count as a plasmon. The mean ε has no plasmon up to 24 eV.", "Up to 8 eV, the mean ε₂ of the transitions between bands has a local peak of 27 at 2.5 eV. It is already over 1 at 0.3 eV, the lowest energy that is looked at, so no onset is given.", "Between 0.5 and 5 eV, a small sphere of it in water absorbs with its most prominent peak at 1.00 eV, where its cross-section for each volume is 5.4 μm² per μm³ and ε is 1.1 + 19i. By 5 eV that cross-section has risen further, to 61. The sphere's plasmon needs ε₁ near −3.5 and a small ε₂.", "The remaining notes are on the crystal's structure and ground state.", "Spin–orbit coupling takes the ground state's density of states at the Fermi level from 0.83 to 0.65 per eV per atom. So large a change may come from a sharp peak, and is then unreliable."]}, "run_times": {"this_property": ["Our DFT code, r²SCAN single point with independent-particle optics (4 atoms, 16×16×16 k-mesh, 68 bands, k·p interpolation between the k-points, spin-polarised): 1.9 min on 4 vCPUs (AMD EPYC)."]}}